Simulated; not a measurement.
{"property": "capture of carriers at a defect's level", "host": "4H-SiC", "formula": "SiC", "space_group": "P6_3mc", "defect": "C on a site of Si next to O on a site of C", "symbol": "C_Si–O_C", "level": "(+2/+1)", "lies_on": "the hexagonal site of C and the quasi-cubic site of Si", "series": ["Capture at the levels of C_Si–O_C in 4H-SiC", "Capture at the (+2/+1) level of C_Si in 4H-SiC, alone and with a neighbouring defect", "Capture at the (+2/+1) level of O_C in 4H-SiC, alone and with a neighbouring defect"], "method": "Every value is calculated by DFT, and not measured, in our plane-wave PAW DFT code. Each is under its method's name: the screened hybrid HSE06; DD-r²SCAN, which is r²SCAN with a share of 1/ε∞ = 0.151 of unscreened exact exchange; the middle-range hybrid HISS; or plain r²SCAN, whose gap is too narrow. The cell has 160 sites, on r²SCAN's lattice, with a shifted 2×2×2 k-mesh and smooth cutoffs centred on 510 eV (HSE06 and HISS) and 540 eV (DD-r²SCAN and r²SCAN). Each charge's start came from a search of many sites, shapes and spins in r²SCAN and HSE06, on an earlier build. HSE06 relaxed those starts. To find two states that a downhill path joins, one charge's structure is then given the other charge and relaxed. Each method relaxed both states at those spins, and followed each along the line through the minima, with closed shells kept unpolarised. Lower electronic states were searched for at both minima's structures, and not at the other points. The points take a looser SCF tolerance than the default, which moved a test's energy by under 0.2 meV. Where the carrier leaves its orbital on the defect, the difference of the two curves is extended as a straight line. Levels have Kumagai and Oba's correction (Phys. Rev. B 89, 195205), and count from that method's own band edges. The ions beyond the cell are added, as a second vibration that a point charge displaces, to the relaxation energies, Huang–Rhys factors, light, barriers and cross-sections. Cross-sections follow Alkauskas, Yan and Van de Walle (Phys. Rev. B 90, 075202), on each method's anharmonic curves. All take HSE06's electron–phonon coupling with the bands within 26 meV of the edge, uncorrected for the cell's charge, and a point charge's Sommerfeld factor at HSE06's harmonic mean mass. That analysis is by our own code. There is no spin–orbit coupling, dispersion term, vibrational entropy or narrowing of the gap by vibrations.", "lab_check": {"result": "This kind missed most of the marks that were set before it was compared with measurements. Only its levels passed. The figures are HSE06's, mostly for Si, Ge and GaN, and no gate oxide or silicon nitride was checked.", "levels": "Passed in HSE06 and DD-r²SCAN, and missed in the other two. 55 of 57 were found, and missed by 0.13 eV on average (10% of the gap), and by up to 0.67. DD-r²SCAN's missed by 0.13, HISS's by 0.18 and r²SCAN's by 0.28. Differences within a host missed by 0.14 eV, which is 90% of their mean size, though those over 0.2 eV had the right sign in 93% of pairs. The only three in oxides (Ga₂O₃ and ZnO) were all about 0.4 eV too shallow (34 to 71% of their depth). HSE06's gaps of GaN and AlN are 8% too narrow, and the other hybrids' 5 to 16% too wide. Oxides' gaps may be further off.", "relaxation_energies": "Missed. 20 were too large by 0.17 eV on average (53% of the measured mean), as an offset and not a factor, and the other hybrids' were larger still. In GaN about 0.07 eV of that comes from how the measured ones are defined. Changes within a host were good to 28%, and those over 0.1 eV had the right sign in 96% of pairs. Ten phonon energies were 37% too low, largely as they leave out the ions beyond the cell.", "light": "Missed. All 16 energies were too low, by 0.45 eV on average (17%; DD-r²SCAN's missed by 12% and HISS's by 11%) and by up to 1.3 in ZnO, though changes over 0.2 eV within a host all had the right sign. Ten widths in GaN were within 11% on average, but their order was unreliable.", "cross_sections": "Missed badly. 30 of 44 got a value. The 16 that release under three times their relaxation energy were off by a median factor of 10, and by up to 10⁵. The other 14 were off by a median factor of about 6,000, and by up to 10¹⁰ or more, nearly all too low, as were all 7 at attractive centres.", "barriers": "Missed. The cross-sections' own had a value for only 11, which missed by 0.02 eV on average, or as much as their size. Of the 16 classical barriers on the curves, 8 were under 0.1 eV, and the rest were 0.12 to 2.3 eV. So a high barrier or a small cross-section here doesn't show that the real capture is slow."}, "known_error": "A random sample, of 69 levels of 25 defects, was repeated in HSE06 in a cell about twice as large, at one k-point. In gaps over 2 eV the levels moved by 0.3% of the gap on average, the relaxation energies by 1.5% of their mean and the barriers by 5% of theirs. In narrower gaps those were 1.3%, 7% and 27%, the last mostly in a few cases. Cross-sections typically moved under twofold, but at worst by over 10⁵ (in Ge). By the later, fuller set of those repeats, about one in nine distances between the minima, and one in seven Huang–Rhys factors, moved by 10% or more. Searching 26 crossings in all coordinates changed their barriers by about 20% of their mean, and lowered 5 by over 0.1 eV. In a small cell, VASP's HSE06 repeated 172 sums of the two relaxation energies to 0.3% of their mean in the wider gaps, and to 0.5% in the narrower. In one more it ended in another electronic state, and was 55% higher. A barrier that rests on an extended curve is rough. Searching 61 defects again, with three times the random moves, found a lower state at 7 of their 183 stable charges (4%).", "definitions": "Q is the mass-weighted distance along the straight line from the higher charge's minimum (x = 0) to the lower's (x = 1). A charge's relaxation energy is its energy at the other's structure above its own minimum. Its phonon energy is from the cell's curvature along Q about that minimum, and its Huang–Rhys factor counts the phonons in its relaxation. A barrier on the curves is the least classical energy at which the two states meet, with the carrier at its band's edge. Tunnelling or a crossing off the line can make a real activation energy far lower, and a repulsive centre's field adds to it. Marcus's is (released − λ)²/4λ, for the mean relaxation energy λ, where the two are within twofold. A capture is inverted if it releases more than the final charge's relaxation energy. Light's energies are vertical ones, between the level and that band's edge. They're given where they lie in the gap and both charges keep the carrier on the defect, and don't show that it glows. A width is at half height, for a Gaussian. It takes one vibration along the line for all those in the cell, and so is narrower than they would give wherever soft and stiff ones both take part. A cross-section is for direct capture by many phonons alone, into one final structure, and is the coefficient over √(3kT/m), with the density-of-states mass. It leaves out capture through excited or hydrogen-like states, other vibrations, Auger capture and light, so a real one can be far larger. The carrier is taken to be in its band, though many oxides trap holes by themselves. A host's atom between the sites, with an empty site beside it, has sometimes just swung aside by about 1 Å, with its bonds whole. A small v is a vacancy.", "band_gap_eV": {"HSE06": 3.14, "DD-r²SCAN": 3.5, "HISS": 3.68, "r²SCAN": 2.61}, "level_above_valence_band_eV": {"HSE06": 1.34, "DD-r²SCAN": 1.38, "HISS": 1.52, "r²SCAN": 0.94}, "distance_between_the_minima_u½Å": {"HSE06": 0.6, "DD-r²SCAN": 0.62, "HISS": 0.63, "r²SCAN": 0.59}, "longest_move_of_an_atom_Å": {"HSE06": 0.06, "DD-r²SCAN": 0.06, "HISS": 0.06, "r²SCAN": 0.06}, "part_of_each_relaxation_energy_from_ions_beyond_the_cell_eV": 0.09, "states": [{"charge": 2, "net_spin_μB": 0, "structure_in_HSE06": "One C lies 0.51 Å from a 4-fold site of Si, with 3 C at 1.51 to 1.52 Å. One O lies 0.36 Å from a 4-fold site of C, with 3 Si at 1.83 to 1.84 Å. Those two atoms are 2.75 Å apart.", "relaxation_energy_eV": {"HSE06": 0.38, "DD-r²SCAN": 0.41, "HISS": 0.44, "r²SCAN": 0.37}, "phonon_energy_meV": {"HSE06": 83, "DD-r²SCAN": 84, "HISS": 86, "r²SCAN": 82}, "Huang_Rhys_factor": {"HSE06": 4.3, "DD-r²SCAN": 4.6, "HISS": 4.8, "r²SCAN": 4.1}}, {"charge": 1, "net_spin_μB": 1, "structure_in_HSE06": "One C lies 0.52 Å from a 4-fold site of Si, with 3 C at 1.56 to 1.57 Å. One O lies 0.38 Å from a 4-fold site of C, with 3 Si at 1.83 Å. Those two atoms are 2.79 Å apart.", "relaxation_energy_eV": {"HSE06": 0.37, "DD-r²SCAN": 0.4, "HISS": 0.42, "r²SCAN": 0.36}, "phonon_energy_meV": {"HSE06": 82, "DD-r²SCAN": 82, "HISS": 84, "r²SCAN": 80}, "Huang_Rhys_factor": {"HSE06": 4.2, "DD-r²SCAN": 4.5, "HISS": 4.7, "r²SCAN": 4.1}}], "electron_capture": {"reaction": "C_Si–O_C(+2) + e⁻ → C_Si–O_C(+1)", "centre": "attractive", "energy_released_eV": {"HSE06": 1.8, "DD-r²SCAN": 2.12, "HISS": 2.16, "r²SCAN": 1.67}, "barrier_rests_on_an_extended_curve_in": "DD-r²SCAN", "Marcus's_barrier_eV": {"HSE06": 1.35, "DD-r²SCAN": 1.83, "HISS": 1.75, "r²SCAN": 1.18}, "emitted_light_eV": {"HSE06": 1.43, "DD-r²SCAN": 1.72, "HISS": 1.74, "r²SCAN": 1.31}, "its_width_at_0_K_eV": {"HSE06": 0.43, "DD-r²SCAN": 0.44, "HISS": 0.46, "r²SCAN": 0.42}, "absorbed_light_that_frees_the_carrier_eV": {"HSE06": 2.18, "DD-r²SCAN": 2.53, "HISS": 2.6, "r²SCAN": 2.04}, "doubts_on_the_cross_section": "In HSE06 the capture releases over three times its relaxation energy, where one vibration gives far too little, and other routes usually take over. An attractive centre often captures much faster through its hydrogen-like states.", "direct_multiphonon_cross_section_at_300_K_cm²": {"HSE06": 5.7e-21, "DD-r²SCAN": 6.2e-23, "HISS": 1.1e-22, "r²SCAN": 2.8e-20}, "its_range_among_the_hybrids_in_decades": 2.0, "in_HSE06": {"coupling_eV_per_u½Å": 0.03, "coupling_taken_at": "C_Si–O_C(+1)", "Sommerfeld_factor_at_300_K": 19.0, "coefficient_at_300_K_cm³_per_s": 1.1e-13, "cross_section_cm²": {"150 K": 8.2e-21, "450 K": 7.9e-21}, "its_activation_energy_near_300_K_eV": 0.0}}, "hole_capture": {"reaction": "C_Si–O_C(+1) + h⁺ → C_Si–O_C(+2)", "centre": "repulsive", "energy_released_eV": {"HSE06": 1.34, "DD-r²SCAN": 1.38, "HISS": 1.52, "r²SCAN": 0.94}, "Marcus's_barrier_eV": {"HSE06": 0.62, "DD-r²SCAN": 0.6, "HISS": 0.69, "r²SCAN": 0.23}, "emitted_light_eV": {"HSE06": 0.96, "DD-r²SCAN": 0.98, "HISS": 1.08, "r²SCAN": 0.57}, "its_width_at_0_K_eV": {"HSE06": 0.44, "DD-r²SCAN": 0.46, "HISS": 0.47, "r²SCAN": 0.43}, "absorbed_light_that_frees_the_carrier_eV": {"HSE06": 1.71, "DD-r²SCAN": 1.78, "HISS": 1.94, "r²SCAN": 1.29}, "doubts_on_the_cross_section": "In HSE06 the capture releases over three times its relaxation energy, where one vibration gives far too little, and other routes usually take over.", "direct_multiphonon_cross_section_at_300_K_cm²": {"HSE06": 2.6e-21, "DD-r²SCAN": 3e-21, "HISS": 1.3e-21, "r²SCAN": 1.5e-19}, "its_range_among_the_hybrids_in_decades": 0.4, "in_HSE06": {"coupling_eV_per_u½Å": 0.024, "coupling_taken_at": "C_Si–O_C(+2)", "Sommerfeld_factor_at_300_K": 0.0028, "coefficient_at_300_K_cm³_per_s": 2.4e-14, "cross_section_cm²": {"150 K": 3.6e-22, "450 K": 9.4e-21}, "its_activation_energy_near_300_K_eV": 0.08}}, "agreement_between_methods": {"the_level_lies": {"in the gap's lower half": "HSE06, DD-r²SCAN, HISS and r²SCAN"}, "the_lower_barrier_on_the_curves_is": {"the hole's": "HSE06, DD-r²SCAN, HISS and r²SCAN"}, "the_electron's_capture_is": {"inverted": "HSE06, DD-r²SCAN, HISS and r²SCAN"}, "the_hole's_capture_is": {"inverted": "HSE06, DD-r²SCAN, HISS and r²SCAN"}, "range_of_λ_among_the_hybrids_as_percent_of_its_mean": 14}, "atoms_in_HSE06": {"orbital_that_takes_the_carrier": "By Löwdin's projections at x = 0.5 and one k-point, which can make like atoms differ, it has 48% on C1 (mostly p), and 3% on the half of the atoms that is furthest from the defect.", "bonds_and_near_distances_that_change_most_Å_from_+2_to_+1": ["C3–Si5 1.975 → 1.910", "C2–Si4 1.972 → 1.908", "Si6–C4 1.972 → 1.910", "C2–C1 1.513 → 1.564", "C3–C1 1.514 → 1.565", "C4–C1 1.521 → 1.565"], "columns": "atom | place at x = 0, in Å from the defect's middle | move to x = 1, in Å | moments at x = 0 and 1, in μB | Bader charges likewise", "nearest_atoms": ["C1 | 0.00 1.30 0.46 | 0.00 0.01 0.01 | 0.00 0.47 | 0.04 -0.06", "O1 | 0.00 -1.30 -0.46 | 0.00 -0.02 -0.01 | 0.00 0.02 | -1.70 -1.71", "C2 | -1.31 1.64 -0.22 | -0.04 0.03 -0.01 | 0.00 0.04 | -1.88 -2.05", "C3 | 1.31 1.65 -0.22 | 0.04 0.04 -0.01 | 0.00 0.04 | -1.88 -2.05", "C4 | 0.00 0.89 1.93 | 0.00 0.01 0.06 | 0.00 0.04 | -1.89 -2.06", "Si1 | 1.56 -1.93 0.27 | 0.00 0.00 0.00 | 0.00 0.01 | 2.93 2.93", "Si2 | -1.56 -1.94 0.27 | 0.00 0.00 0.00 | 0.00 0.01 | 2.93 2.93", "Si3 | 0.00 -1.03 -2.28 | 0.00 0.00 0.01 | 0.00 0.00 | 2.93 2.93", "Si4 | -1.51 3.53 0.32 | 0.00 -0.03 -0.01 | 0.00 0.04 | 2.83 2.85", "Si5 | 1.52 3.54 0.32 | 0.00 -0.03 -0.01 | 0.00 0.04 | 2.83 2.85", "Si6 | 0.00 2.66 2.80 | 0.00 -0.03 -0.01 | 0.00 0.04 | 2.82 2.84"]}, "curves_in_HSE06": {"columns": "x | Q in u½Å | the cell's energy in eV above its own minimum, of C_Si–O_C(+2) | of C_Si–O_C(+1). Brackets mark a point that the curve leaves out, as one charge's electrons are changing their state there or before it, and a dash one that wasn't obtained.", "points": ["-2.16 | -1.30 | 1.405 | 2.727", "-1.42 | -0.85 | 0.603 | 1.620", "-0.69 | -0.41 | 0.141 | 0.796", "0.00 | 0.00 | 0.000 | 0.281", "0.25 | 0.15 | 0.018 | 0.159", "0.50 | 0.30 | 0.073 | 0.071", "0.75 | 0.45 | 0.164 | 0.018", "1.00 | 0.60 | 0.292 | 0.000", "1.70 | 1.02 | 0.846 | 0.142", "2.44 | 1.46 | 1.735 | 0.605", "3.18 | 1.90 | 2.948 | 1.407", "3.94 | 2.36 | 4.540 | 2.609"]}, "host_crystal": {"primitive_cell_Å": ["3.0779 0.0000 0.0000", "-1.5390 2.6655 0.0000", "0.0000 0.0000 10.0772"], "supercell_matrix": [[0, 4, 0], [2, -1, -1], [-5, -2, 0]], "nearest_image_Å": 12.3, "means_over_directions_in_r²SCAN": {"optical_permittivity": 6.64, "static_permittivity": 10.0, "mean_longitudinal_optical_phonon_meV": 121}, "masses_of_one_band_and_valley_in_HSE06": {"electron": {"density_of_states": 0.35, "harmonic_mean": 0.34}, "hole": {"density_of_states": 1.6, "harmonic_mean": 0.68}}}, "run_times": ["HSE06 relaxation and search for lower electronic states in our DFT code, 3 runs (160 atoms): 24 to 28 s each on one H100.", "HSE06 in our DFT code: both charges' relaxations, the points of both curves, and the searches for lower electronic states (160 atoms): 218 s on one H100.", "HSE06 relaxation of the perfect supercell, and band edges in the primitive cell, in our DFT code (160 atoms): 17 s on one H200.", "HSE06 electron–phonon couplings with the band edges in our DFT code (160 atoms): 156 s on one H100.", "DD-r²SCAN in our DFT code: both charges' relaxations, the points of both curves, and the searches for lower electronic states (160 atoms): 267 s on one H100.", "DD-r²SCAN relaxation of the perfect supercell, and band edges in the primitive cell, in our DFT code (160 atoms): 22 s on one H200.", "HISS in our DFT code: both charges' relaxations, the points of both curves, and the searches for lower electronic states (160 atoms): 248 s on one H100.", "HISS relaxation of the perfect supercell, and band edges in the primitive cell, in our DFT code (160 atoms): 24 s on one H200.", "r²SCAN in our DFT code: both charges' relaxations, the points of both curves, and the searches for lower electronic states (160 atoms): 1,307 s on 32 vCPUs (Intel Xeon 6975P-C).", "r²SCAN relaxation of the perfect supercell, and band edges in the primitive cell, in our DFT code (160 atoms): 27 s on 32 vCPUs (AMD EPYC)."]}